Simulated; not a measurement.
{"formula": "Li6V2OF11", "space_group": "P1", "property": "Bader charges", "method": {"name": "r²SCAN+U (U = 1 eV on V), with Bader's analysis of the density", "program": "our DFT code", "known_error": "In our tests on over 100 crystals, our DFT code's and VASP's mean charges of an element differed by 0.01 e in the median, and by about 0.3 e at most, in perchlorates, where our DFT code's match a calculation with all the electrons."}, "notes": ["Sites are numbered by element in the order of the structure's list, and are given only where an element's atoms differ by 0.05 e or more.", "A Bader charge is not an oxidation state: in a salt it's usually smaller, and in an alloy it also counts how the atoms share the space.", "Our own script averages the atoms' charges, and gives any maximum of the density on a bond between two like atoms of a non-metal or metalloid to those atoms.", "The remaining notes are on the crystal's structure and ground state.", "In our tests on five chlorides and bromides, the gap in r²SCAN with a U was up to 1.5 eV too narrow. We have tested no fluoride, whose gap may be several eV too narrow.", "r²SCAN+U can choose the wrong magnetic order, or give one to a crystal that really has none."], "caution": "The crystal's structure or ground state is in some doubt; see the notes after the results.", "structure": {"cell": {"a": 4.989, "b": 5.367, "c": 8.615, "alpha": 74.13, "beta": 89.45, "gamma": 62.81}, "sites": [["Li", "1a", 0, 0, 0], ["Li", "1a", 0.0826, 0.8461, 0.3588], ["Li", "1a", 0.3006, 0.4491, 0.7686], ["Li", "1a", 0.6055, 0.8412, 0.8812], ["Li", "1a", 0.766, 0.4642, 0.2809], ["Li", "1a", 0.8575, 0.3017, 0.6416], ["V", "1a", 0.315, 0.3626, 0.1315], ["V", "1a", 0.5492, 0.9249, 0.5254], ["O", "1a", 0.2848, 0.1593, 0.3116], ["F", "1a", 0.2737, 0.1651, 0.987], ["F", "1a", 0.2869, 0.1347, 0.6566], ["F", "1a", 0.3389, 0.6389, 0.9321], ["F", "1a", 0.3397, 0.6455, 0.2242], ["F", "1a", 0.3708, 0.668, 0.5599], ["F", "1a", 0.7261, 0.1471, 0.8196], ["F", "1a", 0.7554, 0.1632, 0.1605], ["F", "1a", 0.776, 0.14, 0.4771], ["F", "1a", 0.8336, 0.6581, 0.4179], ["F", "1a", 0.8381, 0.6463, 0.7231], ["F", "1a", 0.8869, 0.6337, 0.0802]], "relaxed_in": "r²SCAN+U (U = 1 eV on V)", "starting_structure": "a calculated one from the Materials Project"}, "values": {"mean_charges_e": {"Li": 0.92, "V": 2.21, "O": -1.06, "F": -0.81}, "charges_of_unlike_sites_e": {"V1": 2.29, "V2": 2.13, "F1": -0.78, "F2": -0.78, "F3": -0.81, "F4": -0.8, "F5": -0.79, "F6": -0.9, "F7": -0.8, "F8": -0.8, "F9": -0.81, "F10": -0.82, "F11": -0.79}, "mean_basin_volumes_Å3": {"Li": 2.9, "V": 7.2, "O": 13.5, "F": 13.6}}, "ground_state": {"method": "r²SCAN+U", "program": "our DFT code", "energy_above_hull_meV_per_atom": 11, "magnetic_order": "ferromagnetic", "kind_of_order_is_decided_in_this_method": false}, "notes_on_the_results": {"notes": ["The remaining notes are on the crystal's structure and ground state.", "The magnetic order is undecided, since the lowest states are too close to rank with confidence."]}, "run_times": {"this_property": ["Our DFT code, r²SCAN+U single point with Bader charges (20 atoms, 256 k-points, spin-polarised): 2.0 min on 16 vCPUs (Intel Xeon)."]}}